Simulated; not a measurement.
{"material": "amorphous Si₀.₈P₀.₂O₂.₁ on 4H-SiC", "family": "amorphous insulators on GaN and silicon carbide", "design": {"channel": "4H-SiC", "host": "Si", "guest": "P", "share": 0.2, "nitrogen": 0}, "what": "one cell of amorphous Si₀.₈P₀.₂O₂.₁", "formula": "O84P8Si32", "method": "Quenched from the melt with the learned potential PET-MAD, which also gave the vibrations, and relaxed with its cell in r²SCAN (our DFT code). The gap with vibrations is from one snapshot, so its difference from the gap at rest is noisy. A gap is at Γ. It passes over one filled level for every 20 anions, and up to as many empty ones that are spread over fewer than ten atoms. The optical permittivity is from r²SCAN in VASP.", "check_against_measurements": {"summary": "Barriers for holes were compared with 18 photoemission values from three groups, mostly of simple oxides on GaN. A change of insulator within one group's values was 0.63 eV off, against 1.03 eV for predicting no change, but among the metal oxides alone it was hardly better than predicting no change. Barriers for electrons failed the same check (1.6 eV off, no better than no change), and oxynitrides, the interface's own dipole and the other properties are unchecked.", "properties": {"barrier for holes": {"bar": "missed, with an error in a change of 0.63 eV, where 0.5 was allowed and predicting no change gives 1.03", "least_change_taken_as_resolved": "0.65 eV"}}, "failed": {"barrier for electrons": "an error in a change of 1.63 eV, against a bar of 0.50 and 1.60 for predicting no change"}}, "known_limit": "Against 12 measured cases on GaN and SiC, ten of this method's conduction edges were within about 0.8 eV, as often high as low. MgO's was about 3 eV too low, and that of an oxide of Al and Ti 1.5 eV too high. So a change in the barrier for electrons between insulators was no better than predicting none.", "caveats": ["By our own rule, a cell is partly crystallised if its cations' strongest Bragg peak is over half a perfect crystal's. Glassy ones have 0.15 to 0.4 of it, and some lie between.", "The hybrid's gaps of these glasses can miss those of real films by about 2 eV either way. Silica's is 9.9 eV against a measured 8.9 (Afanas'ev and Stesmans, 2000), and MgO's barriers on GaN are 2.3 eV for holes and 0.1 for electrons, against a measured 1.2 and 2.8 (Supardan and colleagues, 2019)."], "quench_ps": 13.8, "partly_crystallised": false, "density_g_cm3": 2.269, "optical_permittivity_zz": 2.147, "gap_ev": {"r2scan": 5.458, "hse06": 6.586, "dielectric_dependent_pbe0": 9.61, "dielectric_dependent_pbe0_with_vibrations": 9.001}, "cations": {"P": {"anions_around": 4.0, "median_bond_angstrom": 1.551}, "Si": {"anions_around": 4.062, "median_bond_angstrom": 1.62}}, "largest_force_left_ev_angstrom": 0.023, "structure_from_learned_potential": {"lattice_angstrom": [[12.208, 0.0, 0.0], [0.0, 12.208, 0.0], [0.0, 0.0, 12.208]], "sites_fractional": [["O", 0.6143, 0.0987, 0.293], ["O", 0.2629, 0.117, 0.3424], ["O", 0.5151, 0.9102, 0.2862], ["O", 0.1323, 0.7959, 0.2445], ["O", 0.6887, 0.4698, 0.414], ["O", 0.714, 0.2156, 0.4398], ["O", 0.1789, 0.7217, 0.8528], ["Si", 0.1709, 0.367, 0.6235], ["O", 0.8332, 0.5132, 0.2726], ["O", 0.8205, 0.049, 0.5337], ["O", 0.4921, 0.4119, 0.4931], ["O", 0.418, 0.7509, 0.3987], ["O", 0.6022, 0.16, 0.7443], ["O", 0.5829, 0.6788, 0.9346], ["Si", 0.3875, 0.5094, 0.8805], ["O", 0.3899, 0.3867, 0.8348], ["Si", 0.4741, 0.7155, 0.862], ["Si", 0.4044, 0.9035, 0.713], ["O", 0.1444, 0.596, 0.4291], ["O", 0.4487, 0.026, 0.6931], ["O", 0.2078, 0.8741, 0.0425], ["Si", 0.5657, 0.4226, 0.3848], ["Si", 0.2229, 0.2861, 0.1015], ["Si", 0.9365, 0.6114, 0.6886], ["Si", 0.8184, 0.1798, 0.5125], ["O", 0.9298, 0.3457, 0.1112], ["Si", 0.2519, 0.6714, 0.9486], ["O", 0.0784, 0.0795, 0.5001], ["O", 0.7742, 0.8087, 0.7835], ["P", 0.1949, 0.0013, 0.0411], ["Si", 0.9989, 0.4005, 0.8014], ["Si", 0.0248, 0.425, 0.0594], ["O", 0.2317, 0.4203, 0.3628], ["O", 0.0672, 0.8936, 0.8197], ["O", 0.9775, 0.6739, 0.2845], ["O", 0.4477, 0.2399, 0.6255], ["P", 0.023, 0.7905, 0.3158], ["O", 0.8308, 0.6202, 0.4513], ["O", 0.725, 0.3205, 0.8142], ["O", 0.1085, 0.786, 0.6461], ["Si", 0.8166, 0.2448, 0.7554], ["O", 0.938, 0.2817, 0.7956], ["P", 0.1322, 0.4753, 0.4108], ["O", 0.2993, 0.3946, 0.6077], ["O", 0.9968, 0.5373, 0.1264], ["O", 0.3185, 0.2768, 0.0076], ["P", 0.7665, 0.5623, 0.3714], ["O", 0.2806, 0.0596, 0.1005], ["O", 0.7789, 0.8328, 0.5767], ["O", 0.3726, 0.7291, 0.9497], ["Si", 0.253, 0.2595, 0.3435], ["Si", 0.4712, 0.1515, 0.7218], ["O", 0.6811, 0.6435, 0.3071], ["Si", 0.6708, 0.2162, 0.3148], ["P", 0.1594, 0.1102, 0.5919], ["O", 0.5134, 0.7084, 0.2137], ["O", 0.6392, 0.0062, 0.8817], ["O", 0.2884, 0.9132, 0.4239], ["O", 0.1557, 0.2335, 0.6103], ["Si", 0.1689, 0.9735, 0.8011], ["O", 0.5424, 0.2904, 0.9501], ["O", 0.6247, 0.5686, 0.1251], ["Si", 0.1135, 0.7027, 0.5339], ["Si", 0.6673, 0.3358, 0.9327], ["O", 0.0737, 0.0061, 0.0865], ["O", 0.1527, 0.399, 0.0836], ["O", 0.0299, 0.4621, 0.3324], ["O", 0.4052, 0.8481, 0.5939], ["Si", 0.9638, 0.5481, 0.253], ["P", 0.7403, 0.7535, 0.6804], ["O", 0.6239, 0.7216, 0.6631], ["O", 0.6694, 0.4687, 0.949], ["O", 0.4008, 0.1784, 0.831], ["O", 0.6735, 0.9888, 0.6744], ["O", 0.4532, 0.0539, 0.4336], ["Si", 0.2198, 0.7882, 0.146], ["O", 0.13, 0.0598, 0.7022], ["O", 0.0106, 0.4355, 0.9283], ["P", 0.6765, 0.0583, 0.7817], ["O", 0.4395, 0.6009, 0.7978], ["Si", 0.5588, 0.0046, 0.3695], ["O", 0.9468, 0.8784, 0.2913], ["O", 0.5777, 0.313, 0.3137], ["Si", 0.0274, 0.1156, 0.1467], ["O", 0.8143, 0.6485, 0.6588], ["O", 0.3366, 0.8123, 0.2016], ["O", 0.0235, 0.6154, 0.5881], ["O", 0.4755, 0.8283, 0.7949], ["O", 0.7671, 0.2464, 0.2296], ["Si", 0.835, 0.2526, 0.1147], ["O", 0.7458, 0.275, 0.0206], ["O", 0.1197, 0.394, 0.7411], ["Si", 0.036, 0.1593, 0.3939], ["O", 0.9253, 0.211, 0.4411], ["O", 0.2486, 0.7195, 0.5282], ["Si", 0.0823, 0.7688, 0.7741], ["O", 0.2654, 0.5426, 0.9173], ["O", 0.927, 0.486, 0.7326], ["O", 0.9051, 0.1402, 0.1021], ["O", 0.643, 0.9568, 0.4587], ["O", 0.0589, 0.7839, 0.4376], ["O", 0.793, 0.1159, 0.7874], ["O", 0.8139, 0.2514, 0.6232], ["O", 0.2746, 0.076, 0.5569], ["Si", 0.7306, 0.9536, 0.5588], ["Si", 0.4404, 0.8026, 0.2799], ["O", 0.1229, 0.2555, 0.3787], ["Si", 0.3977, 0.3299, 0.5429], ["Si", 0.3368, 0.8054, 0.4904], ["O", 0.2809, 0.9183, 0.7622], ["P", 0.5822, 0.6085, 0.2352], ["O", 0.3475, 0.2692, 0.4382], ["O", 0.2854, 0.2837, 0.2173], ["O", 0.9819, 0.6855, 0.7896], ["O", 0.0207, 0.0998, 0.2784], ["O", 0.1163, 0.2048, 0.106], ["O", 0.1002, 0.4191, 0.5231], ["Si", 0.3218, 0.0413, 0.4301], ["Si", 0.5862, 0.5601, 0.9934], ["O", 0.1878, 0.0376, 0.9169], ["O", 0.5189, 0.5189, 0.2979], ["Si", 0.4129, 0.2811, 0.9139], ["O", 0.4635, 0.5106, 0.9925], ["O", 0.2089, 0.6767, 0.0757]]}, "structure_after_r2scan": {"lattice_angstrom": [[12.096, -0.15, 0.227], [-0.15, 12.734, 0.379], [0.227, 0.379, 11.848]], "sites_fractional": [["O", 0.608, 0.1026, 0.2973], ["O", 0.2605, 0.1037, 0.3322], ["O", 0.5307, 0.9089, 0.2889], ["O", 0.1565, 0.7773, 0.2508], ["O", 0.6871, 0.4561, 0.4084], ["O", 0.7025, 0.2121, 0.4472], ["O", 0.1878, 0.7184, 0.8505], ["Si", 0.1593, 0.353, 0.6186], ["O", 0.8416, 0.5162, 0.2752], ["O", 0.8138, 0.0532, 0.5414], ["O", 0.4828, 0.4042, 0.4848], ["O", 0.4112, 0.7606, 0.3996], ["O", 0.5989, 0.1568, 0.7385], ["O", 0.6033, 0.6772, 0.9263], ["Si", 0.4055, 0.5183, 0.8686], ["O", 0.4079, 0.4014, 0.8223], ["Si", 0.5142, 0.7181, 0.8261], ["Si", 0.3994, 0.9089, 0.7123], ["O", 0.141, 0.5995, 0.44], ["O", 0.4359, 0.0322, 0.6975], ["O", 0.2029, 0.8797, 0.0463], ["Si", 0.5631, 0.4166, 0.3753], ["Si", 0.2209, 0.2945, 0.0934], ["Si", 0.9286, 0.6101, 0.7067], ["Si", 0.8114, 0.1801, 0.5144], ["O", 0.9311, 0.3484, 0.1227], ["Si", 0.276, 0.6715, 0.9371], ["O", 0.0637, 0.0818, 0.4978], ["O", 0.7948, 0.8182, 0.8058], ["P", 0.1924, 0.002, 0.0384], ["Si", 0.9875, 0.3986, 0.8031], ["Si", 0.0255, 0.4286, 0.0618], ["O", 0.2472, 0.448, 0.3629], ["O", 0.0615, 0.8746, 0.8318], ["O", 0.9818, 0.675, 0.2774], ["O", 0.4473, 0.2288, 0.6093], ["P", 0.0367, 0.783, 0.3089], ["O", 0.8236, 0.5971, 0.4676], ["O", 0.7138, 0.3227, 0.8068], ["O", 0.0936, 0.7806, 0.6489], ["Si", 0.8071, 0.2458, 0.7603], ["O", 0.9253, 0.2838, 0.8051], ["P", 0.1426, 0.4866, 0.4093], ["O", 0.2911, 0.3693, 0.6057], ["O", 0.9998, 0.5401, 0.1165], ["O", 0.3136, 0.2902, 0.9935], ["P", 0.7683, 0.5512, 0.3764], ["O", 0.2812, 0.0597, 0.0886], ["O", 0.7603, 0.8388, 0.5947], ["O", 0.3994, 0.7197, 0.9245], ["Si", 0.2571, 0.2331, 0.3314], ["Si", 0.4665, 0.1516, 0.7188], ["O", 0.6875, 0.6349, 0.3113], ["Si", 0.6639, 0.2155, 0.3179], ["P", 0.1429, 0.1062, 0.5918], ["O", 0.5261, 0.7105, 0.2214], ["O", 0.6186, 0.0186, 0.9041], ["O", 0.2685, 0.9088, 0.4289], ["O", 0.1367, 0.2227, 0.6147], ["Si", 0.1577, 0.9603, 0.8022], ["O", 0.5411, 0.2974, 0.9546], ["O", 0.6344, 0.5779, 0.1214], ["Si", 0.108, 0.6975, 0.5401], ["Si", 0.6671, 0.344, 0.933], ["O", 0.0709, 0.0143, 0.0875], ["O", 0.1523, 0.4025, 0.0876], ["O", 0.0439, 0.4745, 0.3259], ["O", 0.3993, 0.8591, 0.5898], ["Si", 0.9727, 0.5546, 0.248], ["P", 0.747, 0.7649, 0.7128], ["O", 0.6246, 0.7287, 0.7207], ["O", 0.6785, 0.4703, 0.9485], ["O", 0.4015, 0.1944, 0.8271], ["O", 0.6718, 0.9874, 0.6988], ["O", 0.4416, 0.0396, 0.4317], ["Si", 0.239, 0.7883, 0.1398], ["O", 0.1101, 0.0439, 0.7016], ["O", 0.0109, 0.4317, 0.9282], ["P", 0.6658, 0.0634, 0.7973], ["O", 0.4658, 0.6038, 0.7777], ["Si", 0.5561, 0.0021, 0.3735], ["O", 0.9732, 0.8728, 0.2707], ["O", 0.5762, 0.312, 0.3073], ["Si", 0.0258, 0.1214, 0.1385], ["O", 0.8108, 0.6631, 0.68], ["O", 0.3579, 0.8218, 0.1871], ["O", 0.0166, 0.6113, 0.6011], ["O", 0.4812, 0.8413, 0.7859], ["O", 0.768, 0.2415, 0.2328], ["Si", 0.8373, 0.2568, 0.1135], ["O", 0.7496, 0.2841, 0.0185], ["O", 0.1065, 0.3858, 0.7361], ["Si", 0.0292, 0.1648, 0.3885], ["O", 0.9188, 0.2161, 0.4347], ["O", 0.2452, 0.7168, 0.5416], ["Si", 0.0806, 0.7577, 0.784], ["O", 0.2812, 0.5475, 0.9082], ["O", 0.91, 0.4855, 0.7445], ["O", 0.9062, 0.1514, 0.091], ["O", 0.6342, 0.9643, 0.4748], ["O", 0.0544, 0.775, 0.4377], ["O", 0.7824, 0.1218, 0.8034], ["O", 0.8141, 0.2479, 0.6241], ["O", 0.2598, 0.0763, 0.553], ["Si", 0.7219, 0.9592, 0.5752], ["Si", 0.4529, 0.8063, 0.2761], ["O", 0.1284, 0.2512, 0.3704], ["Si", 0.3891, 0.3177, 0.5323], ["Si", 0.328, 0.8076, 0.4946], ["O", 0.2711, 0.9131, 0.7586], ["P", 0.5899, 0.6107, 0.2346], ["O", 0.3423, 0.2614, 0.4258], ["O", 0.2883, 0.2834, 0.2083], ["O", 0.9834, 0.6691, 0.8102], ["O", 0.0131, 0.1064, 0.2753], ["O", 0.119, 0.2089, 0.0958], ["O", 0.0972, 0.4133, 0.5166], ["Si", 0.3098, 0.0293, 0.4306], ["Si", 0.5979, 0.5625, 0.9873], ["O", 0.1803, 0.0317, 0.9082], ["O", 0.521, 0.5179, 0.293], ["Si", 0.417, 0.2945, 0.9035], ["O", 0.4746, 0.5122, 0.9871], ["O", 0.2356, 0.6843, 0.07]]}, "run_times": ["r²SCAN and HSE06 on the channel's crystal in our DFT code (8 atoms): 8 s on 16 vCPUs (Intel Xeon).", "melt, quench and vibrations of the glass with PET-MAD, 6 runs (124 atoms): 1,257 to 6,115 s each on 4 vCPUs (AMD EPYC, Intel Xeon).", "r²SCAN relaxation of the glass in our DFT code, 6 runs (124 atoms): 129 to 330 s each on 16 vCPUs (AMD EPYC, Intel Xeon).", "levels of the glass in our DFT code, once with HSE06 and twice with dielectric-dependent PBE0, 6 runs (124 atoms): 301 to 378 s each on 16 vCPUs (AMD EPYC).", "melt and quench of the insulator on the channel with PET-MAD, 10 runs (273 atoms): 1,399 to 3,862 s each on 16 vCPUs (AMD EPYC, Intel Xeon).", "r²SCAN relaxation of the stack in our DFT code, 10 runs (369 atoms): 152 to 382 s each on 16 vCPUs (AMD EPYC, Intel Xeon)."]}